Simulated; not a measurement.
{"formula": "SrAlF5", "space_group": "P2_1/c", "property": "point defect", "of": {"defect": "Mg on Al's site", "site": ["Al", "4e", 0.3052, 0.6962, 0.3133]}, "method": {"name": "r²SCAN supercell at one k-point, searched from several starting structures in PBEsol, corrected for its size, and set against HSE06's band edges", "program": "VASP 6.6.1, with our DFT code for the band edges and the permittivity, and pydefect 0.10.1 for the correction", "known_error": "Twenty-four acceptors' levels were 0.26 eV from measured ones on average, and mostly too deep; formation energies were 0.5 eV off for Schottky and Frenkel pairs, nearly all in halides, and a like calculation of neutral oxygen vacancies was 0.8 eV off."}, "notes": ["Only the nearest neighbours are listed, so longer bonds may be left out.", "The remaining notes are on the crystal's structure and ground state.", "The gap of a halide in r²SCAN is typically 25 to 35% too narrow, by our tests."], "caution": "Some of these results are doubtful; see the notes after them.", "values": {"stable_charges": null, "transition_levels": null, "formation_energy_with_fermi_level_at_valence_band_top_eV": null, "formation_energy_with_fermi_level_in_mid_gap_eV": null}, "structure": {"cell": {"a": 8.93, "b": 7.446, "c": 13.425, "beta": 127.51}, "sites": [["Sr", "4e", 0.1752, 0.2183, 0.3595], ["Sr", "4e", 0.2642, 0.7202, 0.5395], ["Al", "4e", 0.2961, 0.206, 0.6641], ["Al", "4e", 0.3052, 0.6962, 0.3133], ["F", "4e", 0.0747, 0.2142, 0.6367], ["F", "4e", 0.1179, 0.7303, 0.1507], ["F", "4e", 0.1517, 0.5616, 0.3314], ["F", "4e", 0.2226, 0.611, 0.8489], ["F", "4e", 0.2295, 0.0511, 0.5428], ["F", "4e", 0.2392, 0.1111, 0.0604], ["F", "4e", 0.3704, 0.0122, 0.7757], ["F", "4e", 0.3978, 0.1628, 0.3023], ["F", "4e", 0.458, 0.6901, 0.7865], ["F", "4e", 0.4906, 0.6811, 0.4766]], "relaxed_in": "r²SCAN", "starting_structure": "a measured one from the Crystallography Open Database"}, "ground_state": {"method": "r²SCAN", "program": "our DFT code", "energy_above_hull_meV_per_atom": 0, "magnetic_order": "none"}, "notes_on_the_results": {"notes": ["Charges from +1 to −1 were calculated, in a supercell of 112 atoms whose images lie 11.6 Å apart. There, at one mean-value k-point, away from Γ, VASP relaxed ten defect structures with PBEsol, and then, with r²SCAN, the best at each charge that the defect held. A relaxation stops, often at its first step in the second functional, once it is predicted to gain under 4 meV more in the first or 8 meV in the second, and that gain is counted. One that runs out of steps may have up to 50 meV left. The size correction (after Kumagai and Oba) uses a static permittivity of 6.6 to 7.2 by axis. Of two sites it is on the one that is lowest at a charge of −1, by 0.07 eV in PBEsol. Its other charges were started only there, and on another site its levels may differ.", "The band edges are HSE06's, by our DFT code, 9.8 eV apart. Aligned by the mean electrostatic potential, HSE06's valence-band top lies 1.12 eV below r²SCAN's, and its conduction-band bottom 0.26 eV above r²SCAN's, whose gap is 8.44 eV with the supercell's settings. Unless it is said below, a deep level stays put while those edges move, so its depth changes by that edge's shift.", "The defect's levels aren't settled, since at a charge of +1 a run didn't finish or didn't settle.", "The study goes on without counting those runs of the defect, so none of the numbers below is settled. As the Fermi level rises through the gap, the defect's charge goes from 0 to −1. (0/−1) lies 3.20 eV above the valence-band top and 6.62 eV below the conduction-band bottom: its hole traps itself on a pair of F that were 2.63 Å apart. That comes from the closed shell's own orbital, counted from the band edge, which avoids the self-interaction that spreads such a carrier. This level moves with that edge, so HSE06's shift is no part of its depth. A missing state could only deepen the acceptor level.", "At a charge of −1, it has 6 F at 1.92 to 1.99 Å, where Al had 6 F at 1.77 to 1.83 Å. At a charge of 0 the defect has the trapped hole. It is shared by two F, which close from 2.63 to 1.97 Å and hold 54% and 44% of its orbital.", "Formation energy, not settled: −1.27 eV with the Fermi level in mid-gap (0.44 eV at the valence-band top and −6.17 eV at the conduction-band bottom), under the conditions of growth that favour the defect most, with chemical potentials, counted from the elements at 0 K, of −9.33 eV for Mg and −12.40 eV for Al, in equilibrium with F₂ gas at 1000 K and 1 bar, solid Sr₅Al₂F₁₆ from the Materials Project and solid MgF₂ from the Materials Project. Where the energy is below zero, the defect would form until it had moved the Fermi level.", "At a charge of 0 the defect can capture an electron from the conduction-band bottom, which frees 6.62 eV. Its luminescence isn't settled, since its levels aren't, so these numbers are only for information. The atoms then move, by 4.9 amu^½ Å in mass-weighted distance, and give 2.74 eV to phonons, so the emission peaks at 3.88 eV. Of that relaxation, 0.59 eV is the correction for the cell's size, mostly for the ions' polarisation beyond it. The motion and its forces are only those within the cell. By the forces that set off that motion, the phonons' mean energy is 55 meV, and so the Huang–Rhys factor is 49. That makes the band 0.92 eV wide at half its height in the cold, and 1.03 eV at 300 K. The two states' parabolas cross 1.4 eV up, which is the classical barrier to capture without light. Any error in HSE06's gap passes into these energies.", "At a charge of +1 at least one starting structure didn't settle, or rearranged the whole cell, and is left out."]}, "run_times": {"this_property": ["Our DFT code, r²SCAN single point (56 atoms, 18 k-points): 13 s on 16 vCPUs (Intel Xeon).", "Our DFT code, HSE06 single point with band energies (56 atoms, 8 k-points, bands at 2 k-points): 1.7 min on 32 vCPUs (AMD EPYC).", "Our DFT code, r²SCAN single point with band energies (56 atoms, 36 k-points, bands at 4 k-points): 33 s on 16 vCPUs (Intel Xeon).", "Our DFT code, r²SCAN DFPT Γ-point phonons, permittivity and Born charges with their ground state (56 atoms, 18 k-points, further k-points of its own for the field's response): 5.7 min on 16 vCPUs (Intel Xeon).", "pydefect, finite-size charge corrections, 16 runs: 2 to 3 s each on 4 vCPUs (AMD EPYC), summing to 38 s.", "Its runs, timed or not, include those on the perfect crystal, and any on an element, but not those behind its hull of competing phases."]}}